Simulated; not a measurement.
{"formula": "C6H6N2O4", "space_group": "Pc", "property": "electric field gradients and quadrupole couplings", "method": {"name": "r²SCAN+rVV10", "program": "dft", "known_error": "In our tests on 74 crystals, 83 quadrupole couplings of various elements lay typically 10% from the measured ones, and within 25% four times in five, though small ones can be far off."}, "notes": ["The gradients are for atoms at rest. Vzz is the tensor's principal value of largest size. A coupling is the size of eQVzz/h, for the isotope's tabulated quadrupole moment Q (Stone, IAEA, INDC(NDS)-0833, 2021). A site's number counts its element's sites in the structure's order.", "Our tests had no ²H, and no ¹⁴N in a molecule. Where water or a CH₃, NH₃ or NH₄ group turns, a measured coupling is an average, and can be far smaller.", "The remaining notes are on the crystal's structure and ground state.", "In a crystal of molecules, the gap in r²SCAN+rVV10 was typically 35 to 45% narrower than by G₀W₀ in our tests."], "caution": "Some of these results are doubtful; see the notes after them.", "values": {"sites": {"C1": {"Vzz_1e21_V_per_m2": 3.42, "asymmetry": 0.4}, "C2": {"Vzz_1e21_V_per_m2": 2.06, "asymmetry": 0.86}, "C3": {"Vzz_1e21_V_per_m2": 3.94, "asymmetry": 0.65}, "C4": {"Vzz_1e21_V_per_m2": 1.23, "asymmetry": 0.94}, "C5": {"Vzz_1e21_V_per_m2": -3.79, "asymmetry": 0.67}, "C6": {"Vzz_1e21_V_per_m2": 3.33, "asymmetry": 0.84}, "H1": {"Vzz_1e21_V_per_m2": 2.71, "asymmetry": 0.09, "isotope": "2H", "quadrupole_coupling_size_MHz": 0.187, "highest_NQR_line_MHz": 0.144}, "H2": {"Vzz_1e21_V_per_m2": 2.67, "asymmetry": 0.17, "isotope": "2H", "quadrupole_coupling_size_MHz": 0.185, "highest_NQR_line_MHz": 0.146}, "H3": {"Vzz_1e21_V_per_m2": 1.67, "asymmetry": 0.14, "isotope": "2H", "quadrupole_coupling_size_MHz": 0.115, "highest_NQR_line_MHz": 0.09}, "H4": {"Vzz_1e21_V_per_m2": 2.87, "asymmetry": 0.07, "isotope": "2H", "quadrupole_coupling_size_MHz": 0.199, "highest_NQR_line_MHz": 0.152}, "H5": {"Vzz_1e21_V_per_m2": 2.72, "asymmetry": 0.07, "isotope": "2H", "quadrupole_coupling_size_MHz": 0.188, "highest_NQR_line_MHz": 0.144}, "H6": {"Vzz_1e21_V_per_m2": 2.72, "asymmetry": 0.09, "isotope": "2H", "quadrupole_coupling_size_MHz": 0.188, "highest_NQR_line_MHz": 0.145}, "O1": {"Vzz_1e21_V_per_m2": -13.7, "asymmetry": 0.46, "isotope": "17O", "quadrupole_coupling_size_MHz": 8.45, "highest_NQR_line_MHz": 2.44}, "O2": {"Vzz_1e21_V_per_m2": -14.0, "asymmetry": 0.24, "isotope": "17O", "quadrupole_coupling_size_MHz": 8.65, "highest_NQR_line_MHz": 2.57}, "O3": {"Vzz_1e21_V_per_m2": 11.7, "asymmetry": 0.05, "isotope": "17O", "quadrupole_coupling_size_MHz": 7.23, "highest_NQR_line_MHz": 2.17}, "O4": {"Vzz_1e21_V_per_m2": -12.8, "asymmetry": 0.71, "isotope": "17O", "quadrupole_coupling_size_MHz": 7.92, "highest_NQR_line_MHz": 2.2}, "N1": {"Vzz_1e21_V_per_m2": -5.42, "asymmetry": 0.6, "Vzz_axis": "at 89° to the line to its nearest atom, an H", "isotope": "14N", "quadrupole_coupling_size_MHz": 2.68, "highest_NQR_line_MHz": 2.41}, "N2": {"Vzz_1e21_V_per_m2": -7.22, "asymmetry": 0.07, "Vzz_axis": "at 89° to its shortest bond (to C)", "isotope": "14N", "quadrupole_coupling_size_MHz": 3.57, "highest_NQR_line_MHz": 2.74}}}, "structure": {"cell": {"a": 5.037, "b": 4.461, "c": 14.719, "beta": 106.22}, "sites": [["C", "2a", 0, 0.0104, 0], ["C", "2a", 0.1153, 0.0529, 0.8521], ["C", "2a", 0.2639, 0.1248, 0.0685], ["C", "2a", 0.6927, 0.4801, 0.7884], ["C", "2a", 0.742, 0.3508, 0.8747], ["C", "2a", 0.8556, 0.3917, 0.7279], ["H", "2a", 0.0219, 0.2316, 0.496], ["H", "2a", 0.1778, 0.1196, 0.7215], ["H", "2a", 0.5565, 0.4166, 0.0892], ["H", "2a", 0.5331, 0.3529, 0.2654], ["H", "2a", 0.6218, 0.4076, 0.9229], ["H", "2a", 0.8271, 0.0567, 0.0289], ["O", "2a", 0.3028, 0.1273, 0.381], ["O", "2a", 0.361, 0.0032, 0.1451], ["O", "2a", 0.3744, 0.3565, 0.039], ["O", "2a", 0.8322, 0.4864, 0.646], ["N", "2a", 0.0577, 0.1838, 0.7646], ["N", "2a", 0.9434, 0.1412, 0.9063]], "relaxed_in": "r²SCAN+rVV10", "starting_structure": "a measured one from the Crystallography Open Database"}, "ground_state": {"method": "r²SCAN+rVV10", "program": "dft", "energy_above_hull_meV_per_atom": 148, "magnetic_order": "none"}, "notes_on_the_results": {"notes": ["By Löwdin's projections, N1's p orbital along the axis of Vzz holds 1.53 electrons, and the two across it 1.26 each on average; N2's p orbital along the axis of Vzz holds 1.52 electrons, and the two across it 1.19 each on average. These counts move charge from anions to cations, so they compare only between sites with like neighbours, and to about 0.03 electron. In our tests such counts followed large changes of a gradient, but not always those of about 10%.", "Where the asymmetry is near 1, Vzz's sign and axis say little.", "The remaining notes are on the crystal's structure and ground state.", "Its volume ends 6% smaller than in the measured structure from which it began. The calculation leaves out thermal and zero-point expansion."]}, "run_times": {"this_property": ["r²SCAN+rVV10 single point with electric field gradients (36 atoms, 120 k-points): 18 s on 16 vCPUs (AMD EPYC).", "r²SCAN+rVV10 single point (36 atoms, 120 k-points): 25 s on 16 vCPUs (AMD EPYC).", "Together these used 11 vCPU-minutes."]}}